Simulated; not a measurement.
{"series": "A molecule breaks one of a surface atom's bonds (the etchant: H₂O; the proton's relay: none; the surface: Si₀.₅Ge₀.₅(100)-(2×1), with one H on each dimer atom; the site: 1; the atom's end groups: H; the atom's bonds to the solid: 3; the kind of bond: one to the solid)", "what_changes": "the bond", "about": "These values are gathered from the members' own records, and the series may have further members that aren't given here. A pair of members is compared in the methods that have both. The methods disagree on it if two put it in opposite orders, each by more than any stated margin, and it's otherwise too close to tell if one is within that margin. Signs are counted likewise. A percentage is null where the mean size is within the margin. Agreement between methods doesn't show that they're right.", "quantities": [{"quantity": "the barrier from the lowest earlier minimum on the surface to the saddle, in eV", "methods_and_checks": ["Plane-wave PAW DFT on slabs in the DFT code, with no zero-point terms. A learned potential proposed the structures, r²SCAN+rVV10 converged them, and any other method is a single point on those. Where 17 saddles from the same search were set against experiments, mostly for small molecules on silicon and metals, r²SCAN+rVV10's energy from the gas was off by 0.38 eV on average (70% of their mean size), and too low in 16. Against seven measured activation energies of eliminations from silanes, halodisilanes and germanes in the gas, r²SCAN+rVV10 with zero-point terms was off by 0.18 eV on average (8%), and missed our mark on the changes between like reactions (0.28 eV off, or about 100% of their mean size). On those molecules ωB97M-V (7%) and CCSD(T) (5%) met our marks. The highest step of one atom's removal didn't predict the measured activation energies of eight whole etches of Si and SiO₂, and missed our mark. Three of those, all by halogens or their atoms, had a stage for which no path to a stable product was found, and the other five were off by 0.8 eV on average (about 80%). RPBE has no dispersion term, so can put a state that dispersion binds, as it does a large adsorbed molecule, far too high. The methods' agreement is therefore also counted without it."], "members": [{"member": "to *Ge (a back bond)", "note": "Its own record lists a doubt.", "r²SCAN+rVV10": 1.67, "HSE06-D3(BJ)": 1.8, "rev-vdW-DF2": 1.58, "RPBE": 1.67, "ωB97M-V": 1.86}, {"member": "to *SiH (a dimer bond)", "note": "Its own record lists a doubt.", "r²SCAN+rVV10": 1.54, "HSE06-D3(BJ)": 1.53, "rev-vdW-DF2": 1.37, "RPBE": 1.43, "ωB97M-V": 1.72}], "agreement": {"margin": 0.03, "all methods but RPBE": {"on_each_member's_sign": {"agree": 2, "disagree": 0}, "on_each_pair's_order": {"agree": 1, "disagree": 0}}, "all methods": {"on_each_member's_sign": {"agree": 2, "disagree": 0}, "on_each_pair's_order": {"agree": 1, "disagree": 0}}, "HSE06-D3(BJ) against r²SCAN+rVV10": {"on_each_member's_sign": {"agree": 2, "disagree": 0}, "on_each_pair's_order": {"agree": 1, "disagree": 0}, "mean_difference": 0.06, "mean_absolute_difference_as_percent_of_the_mean_size": 4.4, "mean_absolute_difference_in_changes_between_members_as_percent_of_their_mean_size": 107.7}, "rev-vdW-DF2 against r²SCAN+rVV10": {"on_each_member's_sign": {"agree": 2, "disagree": 0}, "on_each_pair's_order": {"agree": 1, "disagree": 0}, "mean_difference": -0.13, "mean_absolute_difference_as_percent_of_the_mean_size": 8.1, "mean_absolute_difference_in_changes_between_members_as_percent_of_their_mean_size": 61.5}, "ωB97M-V against r²SCAN+rVV10": {"on_each_member's_sign": {"agree": 2, "disagree": 0}, "on_each_pair's_order": {"agree": 1, "disagree": 0}, "mean_difference": 0.185, "mean_absolute_difference_as_percent_of_the_mean_size": 11.5, "mean_absolute_difference_in_changes_between_members_as_percent_of_their_mean_size": 7.7}, "RPBE against r²SCAN+rVV10": {"on_each_member's_sign": {"agree": 2, "disagree": 0}, "on_each_pair's_order": {"agree": 1, "disagree": 0}, "mean_difference": -0.055, "mean_absolute_difference_as_percent_of_the_mean_size": 3.4, "mean_absolute_difference_in_changes_between_members_as_percent_of_their_mean_size": 84.6}}}, {"quantity": "the largest rise on the whole way from the reactants to the products, any desorption included, in eV", "methods_and_checks": ["Plane-wave PAW DFT on slabs in the DFT code, with no zero-point terms. A learned potential proposed the structures, r²SCAN+rVV10 converged them, and any other method is a single point on those. Where 17 saddles from the same search were set against experiments, mostly for small molecules on silicon and metals, r²SCAN+rVV10's energy from the gas was off by 0.38 eV on average (70% of their mean size), and too low in 16. Against seven measured activation energies of eliminations from silanes, halodisilanes and germanes in the gas, r²SCAN+rVV10 with zero-point terms was off by 0.18 eV on average (8%), and missed our mark on the changes between like reactions (0.28 eV off, or about 100% of their mean size). On those molecules ωB97M-V (7%) and CCSD(T) (5%) met our marks. The highest step of one atom's removal didn't predict the measured activation energies of eight whole etches of Si and SiO₂, and missed our mark. Three of those, all by halogens or their atoms, had a stage for which no path to a stable product was found, and the other five were off by 0.8 eV on average (about 80%). RPBE has no dispersion term, so can put a state that dispersion binds, as it does a large adsorbed molecule, far too high. The methods' agreement is therefore also counted without it."], "members": [{"member": "to *Ge (a back bond)", "note": "Its own record lists a doubt.", "r²SCAN+rVV10": 1.67, "HSE06-D3(BJ)": 1.8, "rev-vdW-DF2": 1.58, "RPBE": 1.77, "ωB97M-V": 1.86}, {"member": "to *SiH (a dimer bond)", "note": "Its own record lists a doubt.", "r²SCAN+rVV10": 1.54, "HSE06-D3(BJ)": 1.53, "rev-vdW-DF2": 1.37, "RPBE": 1.53, "ωB97M-V": 1.72}], "agreement": {"margin": 0.03, "all methods but RPBE": {"on_each_member's_sign": {"agree": 2, "disagree": 0}, "on_each_pair's_order": {"agree": 1, "disagree": 0}}, "all methods": {"on_each_member's_sign": {"agree": 2, "disagree": 0}, "on_each_pair's_order": {"agree": 1, "disagree": 0}}, "HSE06-D3(BJ) against r²SCAN+rVV10": {"on_each_member's_sign": {"agree": 2, "disagree": 0}, "on_each_pair's_order": {"agree": 1, "disagree": 0}, "mean_difference": 0.06, "mean_absolute_difference_as_percent_of_the_mean_size": 4.4, "mean_absolute_difference_in_changes_between_members_as_percent_of_their_mean_size": 107.7}, "rev-vdW-DF2 against r²SCAN+rVV10": {"on_each_member's_sign": {"agree": 2, "disagree": 0}, "on_each_pair's_order": {"agree": 1, "disagree": 0}, "mean_difference": -0.13, "mean_absolute_difference_as_percent_of_the_mean_size": 8.1, "mean_absolute_difference_in_changes_between_members_as_percent_of_their_mean_size": 61.5}, "ωB97M-V against r²SCAN+rVV10": {"on_each_member's_sign": {"agree": 2, "disagree": 0}, "on_each_pair's_order": {"agree": 1, "disagree": 0}, "mean_difference": 0.185, "mean_absolute_difference_as_percent_of_the_mean_size": 11.5, "mean_absolute_difference_in_changes_between_members_as_percent_of_their_mean_size": 7.7}, "RPBE against r²SCAN+rVV10": {"on_each_member's_sign": {"agree": 2, "disagree": 0}, "on_each_pair's_order": {"agree": 1, "disagree": 0}, "mean_difference": 0.045, "mean_absolute_difference_as_percent_of_the_mean_size": 3.4, "mean_absolute_difference_in_changes_between_members_as_percent_of_their_mean_size": 84.6}}}, {"quantity": "the saddle's energy from the gas, in eV", "methods_and_checks": ["Plane-wave PAW DFT on slabs in the DFT code, with no zero-point terms. A learned potential proposed the structures, r²SCAN+rVV10 converged them, and any other method is a single point on those. Where 17 saddles from the same search were set against experiments, mostly for small molecules on silicon and metals, r²SCAN+rVV10's energy from the gas was off by 0.38 eV on average (70% of their mean size), and too low in 16. Against seven measured activation energies of eliminations from silanes, halodisilanes and germanes in the gas, r²SCAN+rVV10 with zero-point terms was off by 0.18 eV on average (8%), and missed our mark on the changes between like reactions (0.28 eV off, or about 100% of their mean size). On those molecules ωB97M-V (7%) and CCSD(T) (5%) met our marks. The highest step of one atom's removal didn't predict the measured activation energies of eight whole etches of Si and SiO₂, and missed our mark. Three of those, all by halogens or their atoms, had a stage for which no path to a stable product was found, and the other five were off by 0.8 eV on average (about 80%). RPBE has no dispersion term, so can put a state that dispersion binds, as it does a large adsorbed molecule, far too high. The methods' agreement is therefore also counted without it."], "members": [{"member": "to *Ge (a back bond)", "note": "Its own record lists a doubt.", "r²SCAN+rVV10": 1.42, "HSE06-D3(BJ)": 1.58, "rev-vdW-DF2": 1.37, "RPBE": 1.77, "ωB97M-V": 1.61}, {"member": "to *SiH (a dimer bond)", "note": "Its own record lists a doubt.", "r²SCAN+rVV10": 1.29, "HSE06-D3(BJ)": 1.3, "rev-vdW-DF2": 1.17, "RPBE": 1.53, "ωB97M-V": 1.46}], "agreement": {"margin": 0.03, "all methods but RPBE": {"on_each_member's_sign": {"agree": 2, "disagree": 0}, "on_each_pair's_order": {"agree": 1, "disagree": 0}}, "all methods": {"on_each_member's_sign": {"agree": 2, "disagree": 0}, "on_each_pair's_order": {"agree": 1, "disagree": 0}}, "HSE06-D3(BJ) against r²SCAN+rVV10": {"on_each_member's_sign": {"agree": 2, "disagree": 0}, "on_each_pair's_order": {"agree": 1, "disagree": 0}, "mean_difference": 0.085, "mean_absolute_difference_as_percent_of_the_mean_size": 6.3, "mean_absolute_difference_in_changes_between_members_as_percent_of_their_mean_size": 115.4}, "rev-vdW-DF2 against r²SCAN+rVV10": {"on_each_member's_sign": {"agree": 2, "disagree": 0}, "on_each_pair's_order": {"agree": 1, "disagree": 0}, "mean_difference": -0.085, "mean_absolute_difference_as_percent_of_the_mean_size": 6.3, "mean_absolute_difference_in_changes_between_members_as_percent_of_their_mean_size": 53.8}, "ωB97M-V against r²SCAN+rVV10": {"on_each_member's_sign": {"agree": 2, "disagree": 0}, "on_each_pair's_order": {"agree": 1, "disagree": 0}, "mean_difference": 0.18, "mean_absolute_difference_as_percent_of_the_mean_size": 13.3, "mean_absolute_difference_in_changes_between_members_as_percent_of_their_mean_size": 15.4}, "RPBE against r²SCAN+rVV10": {"on_each_member's_sign": {"agree": 2, "disagree": 0}, "on_each_pair's_order": {"agree": 1, "disagree": 0}, "mean_difference": 0.295, "mean_absolute_difference_as_percent_of_the_mean_size": 21.8, "mean_absolute_difference_in_changes_between_members_as_percent_of_their_mean_size": 84.6}}}, {"quantity": "the adsorption energy, in eV", "methods_and_checks": ["Plane-wave PAW DFT on slabs in the DFT code, with no zero-point terms. A learned potential proposed the structures, r²SCAN+rVV10 converged them, and any other method is a single point on those. Where 17 saddles from the same search were set against experiments, mostly for small molecules on silicon and metals, r²SCAN+rVV10's energy from the gas was off by 0.38 eV on average (70% of their mean size), and too low in 16. Against seven measured activation energies of eliminations from silanes, halodisilanes and germanes in the gas, r²SCAN+rVV10 with zero-point terms was off by 0.18 eV on average (8%), and missed our mark on the changes between like reactions (0.28 eV off, or about 100% of their mean size). On those molecules ωB97M-V (7%) and CCSD(T) (5%) met our marks. The highest step of one atom's removal didn't predict the measured activation energies of eight whole etches of Si and SiO₂, and missed our mark. Three of those, all by halogens or their atoms, had a stage for which no path to a stable product was found, and the other five were off by 0.8 eV on average (about 80%). RPBE has no dispersion term, so can put a state that dispersion binds, as it does a large adsorbed molecule, far too high. The methods' agreement is therefore also counted without it."], "members": [{"member": "to *Ge (a back bond)", "note": "Its own record lists a doubt.", "r²SCAN+rVV10": -0.25, "HSE06-D3(BJ)": -0.23, "rev-vdW-DF2": -0.21, "RPBE": 0.09, "ωB97M-V": -0.25}, {"member": "to *SiH (a dimer bond)", "note": "Its own record lists a doubt.", "r²SCAN+rVV10": -0.25, "HSE06-D3(BJ)": -0.23, "rev-vdW-DF2": -0.21, "RPBE": 0.1, "ωB97M-V": -0.26}], "agreement": {"margin": 0.03, "all methods but RPBE": {"on_each_member's_sign": {"agree": 2, "disagree": 0}, "on_each_pair's_order": {"agree": 0, "disagree": 0, "too_close_to_tell": 1}}, "all methods": {"on_each_member's_sign": {"agree": 0, "disagree": 2}, "on_each_pair's_order": {"agree": 0, "disagree": 0, "too_close_to_tell": 1}}, "HSE06-D3(BJ) against r²SCAN+rVV10": {"on_each_member's_sign": {"agree": 2, "disagree": 0}, "on_each_pair's_order": {"agree": 0, "disagree": 0, "too_close_to_tell": 1}, "mean_difference": 0.02, "mean_absolute_difference_as_percent_of_the_mean_size": 8.0, "mean_absolute_difference_in_changes_between_members_as_percent_of_their_mean_size": null}, "rev-vdW-DF2 against r²SCAN+rVV10": {"on_each_member's_sign": {"agree": 2, "disagree": 0}, "on_each_pair's_order": {"agree": 0, "disagree": 0, "too_close_to_tell": 1}, "mean_difference": 0.04, "mean_absolute_difference_as_percent_of_the_mean_size": 16.0, "mean_absolute_difference_in_changes_between_members_as_percent_of_their_mean_size": null}, "ωB97M-V against r²SCAN+rVV10": {"on_each_member's_sign": {"agree": 2, "disagree": 0}, "on_each_pair's_order": {"agree": 0, "disagree": 0, "too_close_to_tell": 1}, "mean_difference": -0.005, "mean_absolute_difference_as_percent_of_the_mean_size": 2.0, "mean_absolute_difference_in_changes_between_members_as_percent_of_their_mean_size": null}, "RPBE against r²SCAN+rVV10": {"on_each_member's_sign": {"agree": 0, "disagree": 2}, "on_each_pair's_order": {"agree": 0, "disagree": 0, "too_close_to_tell": 1}, "mean_difference": 0.345, "mean_absolute_difference_as_percent_of_the_mean_size": 138.0, "mean_absolute_difference_in_changes_between_members_as_percent_of_their_mean_size": null}}}, {"quantity": "the reaction energy, in eV", "methods_and_checks": ["Plane-wave PAW DFT on slabs in the DFT code, with no zero-point terms. A learned potential proposed the structures, r²SCAN+rVV10 converged them, and any other method is a single point on those. Where 17 saddles from the same search were set against experiments, mostly for small molecules on silicon and metals, r²SCAN+rVV10's energy from the gas was off by 0.38 eV on average (70% of their mean size), and too low in 16. Against seven measured activation energies of eliminations from silanes, halodisilanes and germanes in the gas, r²SCAN+rVV10 with zero-point terms was off by 0.18 eV on average (8%), and missed our mark on the changes between like reactions (0.28 eV off, or about 100% of their mean size). On those molecules ωB97M-V (7%) and CCSD(T) (5%) met our marks. The highest step of one atom's removal didn't predict the measured activation energies of eight whole etches of Si and SiO₂, and missed our mark. Three of those, all by halogens or their atoms, had a stage for which no path to a stable product was found, and the other five were off by 0.8 eV on average (about 80%). RPBE has no dispersion term, so can put a state that dispersion binds, as it does a large adsorbed molecule, far too high. The methods' agreement is therefore also counted without it."], "members": [{"member": "to *Ge (a back bond)", "note": "Its own record lists a doubt. It's to the lowest product found. The path's own is +0.69 eV in r²SCAN+rVV10. ", "r²SCAN+rVV10": 0.56, "HSE06-D3(BJ)": 0.71, "rev-vdW-DF2": 0.57, "RPBE": 0.95, "ωB97M-V": 0.58}, {"member": "to *SiH (a dimer bond)", "note": "Its own record lists a doubt. It's to the lowest product found. The path's own is -0.09 eV in r²SCAN+rVV10. ", "r²SCAN+rVV10": -0.19, "HSE06-D3(BJ)": -0.07, "rev-vdW-DF2": -0.13, "RPBE": 0.34, "ωB97M-V": -0.25}], "agreement": {"margin": 0.03, "all methods but RPBE": {"on_each_member's_sign": {"agree": 2, "disagree": 0}, "on_each_pair's_order": {"agree": 1, "disagree": 0}}, "all methods": {"on_each_member's_sign": {"agree": 1, "disagree": 1}, "on_each_pair's_order": {"agree": 1, "disagree": 0}}, "HSE06-D3(BJ) against r²SCAN+rVV10": {"on_each_member's_sign": {"agree": 2, "disagree": 0}, "on_each_pair's_order": {"agree": 1, "disagree": 0}, "mean_difference": 0.135, "mean_absolute_difference_as_percent_of_the_mean_size": 36.0, "mean_absolute_difference_in_changes_between_members_as_percent_of_their_mean_size": 4.0}, "rev-vdW-DF2 against r²SCAN+rVV10": {"on_each_member's_sign": {"agree": 2, "disagree": 0}, "on_each_pair's_order": {"agree": 1, "disagree": 0}, "mean_difference": 0.035, "mean_absolute_difference_as_percent_of_the_mean_size": 9.3, "mean_absolute_difference_in_changes_between_members_as_percent_of_their_mean_size": 6.7}, "ωB97M-V against r²SCAN+rVV10": {"on_each_member's_sign": {"agree": 2, "disagree": 0}, "on_each_pair's_order": {"agree": 1, "disagree": 0}, "mean_difference": -0.02, "mean_absolute_difference_as_percent_of_the_mean_size": 10.7, "mean_absolute_difference_in_changes_between_members_as_percent_of_their_mean_size": 10.7}, "RPBE against r²SCAN+rVV10": {"on_each_member's_sign": {"agree": 1, "disagree": 1}, "on_each_pair's_order": {"agree": 1, "disagree": 0}, "mean_difference": 0.46, "mean_absolute_difference_as_percent_of_the_mean_size": 122.7, "mean_absolute_difference_in_changes_between_members_as_percent_of_their_mean_size": 18.7}}}]}